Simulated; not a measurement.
{"formula": "Fe2Rh5Pd", "space_group": "I4/mmm", "property": "orbital make-up of the electronic states", "method": {"name": "r²SCAN, with Löwdin's projections of the states", "program": "our DFT code", "known_error": "In our tests on 61 crystals, our DFT code and VASP agreed within 0.05 eV on a centre and 1 point on a share nine times in ten, but another choice of orbitals often changes a share by 10 to 60% of itself, and typically moves a centre by 0.1 eV, or by 0.3 for an early metal's d and 0.7 for a metal's p."}, "notes": ["Our DFT code projects the states on free atoms' orbitals, made orthogonal by Löwdin's method, and our own script averages over energy, so counts and shares are approximate.", "A shell's centre is the mean energy of the middle 80% of its filled states, over all its element's atoms, and its marks are the means around their 10% and 90% points. Its count includes its share of the bonds, so a formally empty shell has one too.", "Energies are from the Fermi level, and states are counted down to −12 eV. A shell may have gaps between its marks, so its centre is a mean and needn't be a level. Weight in a distant band can pull a mark far out, and the centre too.", "Densities of states are of both spins, and are converged to about 5%, except beside narrow peaks and in dips. Those at the Fermi level are averaged over about 0.1 eV, so beside a steep edge they take in its tail.", "The rest of the states lies in shells that aren't named, such as most elements' outer s, or in no orbital, as between the atoms. Most metals' empty p shells aren't projected on, so their neighbours' counts and shares take in part of that weight.", "The remaining notes are on the crystal's structure and ground state.", "r²SCAN puts the magnetic metals Cr, Fe and Co too low in energy beside many of their compounds, so one that has been made can seem unstable, most of all where that element is among its competing phases.", "r²SCAN can give a metal moments that are too large, or that the real one lacks, and can choose the wrong order."], "structure": {"cell": {"a": 5.373, "c": 7.555}, "sites": [["Fe", "4c", 0, 0.5, 0], ["Rh", "2a", 0, 0, 0], ["Rh", "8f", 0.25, 0.25, 0.25], ["Pd", "2b", 0, 0, 0.5]], "relaxed_in": "r²SCAN", "starting_structure": "a calculated one from the Alexandria database"}, "values": {"filled_shells": {"Fe 3d": {"electrons_per_atom": 6.4, "centre_eV": -3.56, "lower_mark_eV": -5.4, "upper_mark_eV": -0.9}, "Rh 4d": {"electrons_per_atom": 8.3, "centre_eV": -2.69, "lower_mark_eV": -5.1, "upper_mark_eV": -0.6}, "Pd 4d": {"electrons_per_atom": 9.2, "centre_eV": -3.64, "lower_mark_eV": -5.5, "upper_mark_eV": -1.3}}, "states_at_the_fermi_level_per_eV_per_atom": 0.73, "mean_states_per_eV_per_atom_in_ranges_from_the_fermi_level": {"−1.5 to 0 eV": 1.4, "−0.3 to 0 eV": 1.0, "0 to 0.3 eV": 0.68, "0 to 1.5 eV": 0.93}, "shares_at_the_fermi_level_percent": {"Rh 4d": 70, "Fe 3d": 12, "Pd 4d": 6, "the rest": 11}, "states_at_the_fermi_level_per_eV_per_atom_of_its_element": {"Fe 3d": 0.35, "Rh 4d": 0.82, "Pd 4d": 0.37}}, "ground_state": {"method": "r²SCAN", "program": "our DFT code", "energy_above_hull_meV_per_atom": 41, "magnetic_order": "ferromagnetic"}, "notes_on_the_results": {"notes": ["Within 1.5 eV of the Fermi level the density of states, per eV and atom and averaged over about 0.1 eV, is highest (1.77) at −0.70 eV. Within 1.5 eV of the Fermi level it is lowest (0.67) at +0.20 eV."]}, "run_times": {"this_property": ["Our DFT code, r²SCAN single point with density of states (8 atoms, 9×9×9 k-mesh, 17×17×17 k-mesh for the density of states, spin-polarised): 48 s on 16 vCPUs (AMD EPYC)."]}}